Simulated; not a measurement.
{"formula": "In3GaN4", "space_group": "Cm", "property": "point defect", "of": {"defect": "N on Ga's site"}, "method": {"name": "HSE06 supercell at one k-point, with the atoms relaxed from where r²SCAN left them after a search in PBEsol, and corrected for its size, with r²SCAN's changes of energy in a larger supercell of 144 atoms", "program": "VASP 6.6.1, with our DFT code for the band gap and the permittivities, and pydefect 0.10.1 for the correction", "known_error": "This sort of defect wasn't checked systematically, but donors' levels deeper than 0.1 eV were 0.3 eV from measured ones on average, and anion vacancies' 0.5 eV; those tests had no larger supercell and no relaxation in the hybrid."}, "notes": ["Only the nearest neighbours are listed, so longer bonds may be left out.", "A shallow level's depth isn't the hybrid's own, since the model takes its mass and permittivity from the study in r²SCAN."], "caution": "Some of these results are doubtful; see the notes after them.", "structure": {"cell": {"a": 12.681, "b": 3.449, "c": 5.992, "beta": 117.93}, "sites": [["In", "2a", 0, 0, 0], ["In", "2a", 0.2441, 0, 0.9068], ["In", "2a", 0.4888, 0, 0.4893], ["Ga", "2a", 0.7457, 0, 0.4176], ["N", "2a", 0.1947, 0, 0.2137], ["N", "2a", 0.4337, 0, 0.0975], ["N", "2a", 0.6827, 0, 0.6624], ["N", "2a", 0.9213, 0, 0.5933]], "relaxed_in": "r²SCAN", "starting_structure": "an ordered model of a disordered alloy, made by putting other elements into a structure from the Materials Project or the Crystallography Open Database and relaxing it with the learned potential PET-OMat"}, "values": {"host_band_gap_eV": 1.02, "stable_charges": null, "transition_levels": [{"charges": "+2/+1", "above_valence_band_eV": 0.99, "below_conduction_band_eV": 0.03, "kind": "shallow donor"}, {"charges": "+1/0", "above_valence_band_eV": 1.02, "below_conduction_band_eV": 0.0, "kind": "shallow donor"}]}, "ground_state": {"method": "r²SCAN", "program": "our DFT code", "energy_above_hull_meV_per_atom": 47, "magnetic_order": "none"}, "notes_on_the_results": {"notes": ["Charges from +2 to 0 were calculated, in a supercell of 72 atoms whose images lie 10.3 Å apart. There, at one mean-value k-point, away from Γ, VASP relaxed twelve defect structures with PBEsol, and then, with r²SCAN, the best at each charge that the defect held. A relaxation stops, often at its first step in the second functional, once it is predicted to gain under 4 meV more in the first or 8 meV in the second, and that gain is counted. One that runs out of steps may have up to 50 meV left. The size correction (after Kumagai and Oba) uses a static permittivity of 11.9 to 13.2 by axis, from our DFT code's perturbation theory with r²SCAN. That functional gives this crystal a direct gap of only 0.33 eV, so the permittivity is a rough one, from a coarse k-mesh that avoids the points of high symmetry.", "VASP then relaxed the perfect cell and three of the defect's structures in HSE06, on the same lattice. The perfect cell's atoms moved by up to 0.01 Å, which gained 0.01 eV, and the defect's structures were given the same moves beforehand. The valence-band top is the perfect cell's highest level, moved by r²SCAN's step from its k-point to the true top. The gap of 1.02 eV is HSE06's by our DFT code on r²SCAN's structure, plus the 0.01 eV by which relaxing widened it at the cell's k-point.", "The study in r²SCAN has these doubts. A separate search, for the crystal's doping limits, found this defect lower in the first supercell, with a formation energy at the valence-band top of 3.90 eV at a charge of +3. So which charges are stable isn't settled, nor is any level or energy that this undercuts. The hybrid started only from its structures, so a level beside a charge of +3 isn't settled here either.", "With r²SCAN, VASP also relaxed the states that are stable or nearly so in a larger supercell, of 144 atoms whose images lie 13.2 Å apart, and corrected them likewise. That changed their energies by +0.11 eV at +2, +0.13 eV at +1 and +0.27 eV at 0. HSE06 wasn't run in that cell, and its energies at those charges are given the same changes.", "As the Fermi level rises through the gap, the defect's charge seems to go from +2 to +1, then 0. (+2/+1) is shallow: no deeper state of its electron was found, and a hydrogen-like model with a calculated band mass of 0.082 free-electron masses binds it by roughly 0.028 eV. (+1/0) is shallow: no deeper state of its electron was found, and a hydrogen-like model with a calculated band mass of 0.082 free-electron masses binds it by under 0.01 eV. No negative state was found to be stable in the gap.", "Counting from the valence-band top, the study from r²SCAN's energies, in HSE06's gap of 1.01 eV on r²SCAN's structure, has (+2/+1) shallow, about 0.028 eV from the conduction-band bottom by a hydrogen-like model; (+1/0) shallow, under 0.01 eV from the conduction-band bottom by a hydrogen-like model.", "At a charge of +2, it has 3 N at 1.34 to 1.39 Å, where Ga had 4 N at 1.97 to 2.04 Å (of which 1 N is now 3.26 Å away), and lies 0.7 Å off the site.", "At a charge of 0 it can rearrange, but the best such structure that was found misses being stable by 0.72 eV where it comes nearest: it has 3 N at 1.39 to 1.42 Å, where Ga had 4 N at 1.97 to 2.04 Å (of which 1 N is now 3.27 Å away), and lies 0.7 Å off the site.", "The defect's own relaxation in HSE06 gained 0.09 eV at +2, 0.04 eV at +1 and 0.06 eV at 0.", "No run was made at a negative charge, since the search stops where PBEsol shows no level of the defect's own for more electrons, so such a state isn't ruled out.", "The remaining notes are on the crystal's structure and ground state.", "Another structure of this formula, one from the Materials Project in space group P6_3mc, lies 26 meV per atom below the crystal.", "In r²SCAN, a gap as narrow as this crystal's is often half the real one, or less."]}, "run_times": {"this_property": ["Our DFT code, r²SCAN single point (8 atoms, 80 k-points): 6 s on 4 vCPUs (Intel Xeon 6975P-C).", "Our DFT code, HSE06 single point with band energies (8 atoms, 135 k-points, bands at 1 k-point): 65 s on 16 vCPUs (AMD EPYC).", "Our DFT code, r²SCAN single point with band energies (8 atoms, 225 k-points, bands at 4 k-points): 16 s on 4 vCPUs (Intel Xeon).", "Our DFT code, r²SCAN DFPT permittivity and Born charges with their ground state (8 atoms, 80 k-points): 64 s on 16 vCPUs (AMD EPYC).", "Our DFT code, r²SCAN DFPT Γ-point phonons with their ground state (8 atoms, 80 k-points): 5.4 min on 16 vCPUs (AMD EPYC).", "pydefect, finite-size charge corrections, 11 runs: 2 to 3 s each on 4 vCPUs, summing to 25 s.", "Its runs, timed or not, include those on the perfect crystal, and the semilocal search for the defect's structures."]}}